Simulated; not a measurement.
{"formula": "CuPtO2", "space_group": "Pmna", "property": "electronic permittivity and Born charges", "method": {"name": "HSE06 perturbation theory, with the ions held, on the structure from r²SCAN, in its magnetic order", "program": "dft", "known_error": "In our tests of HSE06 on 15 magnetic insulators, beside four in which it gave no value or didn't finish, the electronic permittivity was typically 6% from the measured one, and no crystal's mean error was much over 10%, except in two compounds of Eu, whose values were 20 and 51% too high."}, "notes": ["The indices and the reflectance, at normal incidence, hold well below the gap and above the vibrations, and the polarisability is by Clausius and Mossotti's relation. A single permittivity is a mean over directions, and the single index and the reflectance follow from the mean electronic permittivity. The principal indices are listed lowest first, and the birefringence is their spread.", "Tensors have x along a and y in the plane of a and b, and a Born tensor is that of the atom at its site's listed position, with a row for each direction of the field.", "The structure's stability wasn't tested in HSE06.", "The values leave out spin–orbit coupling.", "The remaining notes are on the crystal's structure and ground state.", "With spin–orbit coupling a gap in r²SCAN is usually too narrow, so it needn't be nearer the real one than the gap without.", "r²SCAN can choose the wrong magnetic order, or give one to a crystal that really has none."], "caution": "Some of these results are doubtful; see the notes after them.", "values": {"electronic_permittivity": 6.55, "refractive_index": 2.56, "principal_refractive_indices": [2.479, 2.542, 2.655], "birefringence": 0.176, "reflectance_below_the_gap": 0.192, "electronic_polarisability_Å3_per_formula_unit": 7.3, "electronic_permittivity_tensor": [[7.05, 0, 0], [0, 6.15, 0], [0, 0, 6.46]], "born_charges_e": [{"site": "Cu", "mean": 2.32, "tensor": [[2.3, 0, 0], [0, 2.51, 0.65], [0, 0.52, 2.14]]}, {"site": "Pt", "mean": 1.26, "tensor": [[1.95, 0, 0], [0, 0.72, -1.88], [0, -2.23, 1.11]]}, {"site": "O", "mean": -1.79, "tensor": [[-2.13, 0, 0.33], [0, -1.61, 0], [0.49, 0, -1.62]]}]}, "structure": {"cell": {"a": 5.236, "b": 4.231, "c": 4.254}, "sites": [["Cu", "2a", 0, 0, 0], ["Pt", "2c", 0.5, 0.5, 0], ["O", "4g", 0.25, 0.2363, 0.25]], "relaxed_in": "r²SCAN", "starting_structure": "a calculated one from the Materials Project"}, "ground_state": {"method": "r²SCAN", "program": "dft", "energy_above_hull_meV_per_atom": 0, "magnetic_order": "antiferromagnetic"}, "notes_on_the_results": {"notes": ["Where the gap without exact exchange is narrow or closed, as it is here, HSE06's electronic permittivity can be far off.", "The remaining notes are on the crystal's structure and ground state.", "Without a U, the gap in r²SCAN of a compound with moments on an open d shell can be several times too narrow."]}, "run_times": {"this_property": ["HSE06 single point (16 atoms, 48 k-points, spin-polarised): 42 s on 16 vCPUs (Intel Xeon).", "HSE06 DFPT permittivity and Born charges with their ground state (16 atoms, 48 k-points, further k-points of its own for the field's response, spin-polarised): 7.1 min on 32 vCPUs (Intel Xeon).", "Together these used 4.0 vCPU-hours."]}}